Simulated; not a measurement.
{"formula": "MnCu6Au2", "space_group": "C2/m", "property": "plasma frequency and Fermi velocity", "method": {"name": "r²SCAN", "program": "The DFT code and BoltzTraP2 26.3.1", "known_error": "In our tests on 28 metals, its plasma frequencies missed the measured ones by 13% in the median and were mostly too high, most of all in the magnets Fe and FeSn, at 1.7 and 2.6 times the measured."}, "notes": ["BoltzTraP2 interpolated the bands from 9830 irreducible k-points. The sums over the Fermi surface are at 300 K, without spin–orbit coupling. The plasma frequency is Drude's, unscreened. All electrons are taken to have one mean free path λ, which isn't calculated. Correlations that make electrons heavier are left out.", "These are the figures of the magnetic order that is given, and can change much with that order.", "The remaining notes are on the crystal's structure and ground state.", "r²SCAN can give a metal moments that are too large, or that the real one lacks, and can choose the wrong order."], "values": {"plasma_frequency_eV": 5.53, "rms_fermi_velocity_1e5_m_per_s": 6.92, "resistivity_times_mean_free_path_1e-16_ohm_m2": 11.7, "lowest_plasma_frequency_eV": 5.12, "highest_plasma_frequency_eV": 5.77, "resistivity_times_mean_free_path_along_best_axis_1e-16_ohm_m2": 10.8, "resistivity_times_mean_free_path_along_worst_axis_1e-16_ohm_m2": 13.6}, "structure": {"cell": {"a": 11.308, "b": 3.687, "c": 6.034, "beta": 108.3}, "sites": [["Mn", "2b", 0, 0.5, 0], ["Cu", "4i", 0.1737, 0, 0.9991], ["Cu", "4i", 0.2731, 0, 0.6739], ["Cu", "4i", 0.3795, 0, 0.3208], ["Au", "4i", 0.0593, 0, 0.3318]], "relaxed_in": "r²SCAN", "starting_structure": "a calculated one from the Alexandria database"}, "ground_state": {"method": "r²SCAN", "program": "dft", "energy_above_hull_meV_per_atom": 40, "magnetic_order": "antiferromagnetic"}, "notes_on_the_results": {"notes": ["The plasma frequency is 5.77 eV at 9° from a, 5.68 along b and 5.12 at 9° from the normal to the ab plane, with a root mean square of 5.53. On their own k-mesh, these sums have 0.32 states per eV and atom at the Fermi level.", "The resistivity times λ is 10.8 × 10⁻¹⁶ Ω m² at 9° from the normal to the bc plane, 11.2 along b and 13.6 at 9° from c, with a harmonic mean of 11.7."]}, "run_times": {"this_property": ["r²SCAN single point with band energies, 67 runs (18 atoms, 392 k-points, spin-polarised): from 52 s to 3.5 min (both of those: bands at 259 k-points) on 16 vCPUs, summing to 1.9 h.", "BoltzTraP2, band interpolation and Boltzmann transport, 3 runs (18 atoms, 14 bands): from 13 s (164 irreducible k-points) to 22 s (1,184 irreducible k-points) on 4 vCPUs (AMD EPYC), summing to 51 s.", "BoltzTraP2, band interpolation and Boltzmann transport, 2 runs (18 atoms, 14 bands): 33 s (3,422 irreducible k-points) and 4.2 min (9,830 irreducible k-points) on 32 vCPUs (Intel Xeon).", "Together these used 33 vCPU-hours."]}}